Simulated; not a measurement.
{"formula": "PbSe", "space_group": "P6_3/mmc", "property": "band gap", "method": {"name": "HSE06, without phonons or spin–orbit coupling, but for the values that name the coupling", "program": "dft", "known_error": "In our tests on 56 compounds of Tl, Pb or Bi, HSE06 without spin–orbit coupling missed the measured gap by 0.5 eV on average, and was usually too wide."}, "notes": ["The change that spin–orbit coupling makes to the gap is from HSE06 made self-consistent with it.", "The gap with the coupling is the one to compare with measurement.", "In our tests on 16 gaps under 4 eV, HSE06 with the coupling was 0.2 eV narrower than measured on average, and it can be 1 eV narrower in an ionic crystal."], "structure": {"cell": {"a": 5.148, "c": 6.164}, "sites": [["Pb", "2c", "1/3", "2/3", 0.25], ["Se", "2d", "1/3", "2/3", 0.75]], "relaxed_in": "r²SCAN+rVV10", "starting_structure": "a calculated one from the Alexandria database"}, "values": {"band_gap_eV": 1.62, "gap_type": "direct", "valence_top_at": "H", "conduction_bottom_at": "H", "least_direct_gap_eV": 1.62, "band_gap_with_spin_orbit_eV": 0.73, "least_direct_gap_with_spin_orbit_eV": 0.73}, "measured": ["Measured on PbSe (Fm-3m): band gap 0.27 eV (powder, diffuse reflectance).", "Measured on PbSe (phase not stated): band gap 0.27 eV (300 K, at L point).", "Measured on PbSe (phase not stated): band gap 0.27 eV (300 K, direct, at L point).", "Measured on PbSe (rocksalt, Fm-3m): smallest direct gap 0.29 eV (300 K, direct)."], "ground_state": {"method": "r²SCAN+rVV10", "program": "dft", "energy_above_hull_meV_per_atom": 158, "band_gap_eV": 1.43, "band_gap_with_spin_orbit_eV": 0.59, "magnetic_order": "none"}, "notes_on_the_results": {"notes": ["The remaining notes are on the crystal's structure and ground state.", "The crystal lies 158 meV per atom above another structure of this formula, a measured one (COD 9011360) in space group Fm-3m."]}, "run_times": {"this_property": ["HSE06 single point with band energies, 2 runs (4 atoms): 14 s (48 k-points, bands at 1 k-point) and 23 s (135 k-points, bands at 3 k-points) on 16 vCPUs (Intel Xeon).", "HSE06+SOC single point with band energies (4 atoms, 48 k-points, bands at 1 k-point): 97 s on 16 vCPUs (Intel Xeon).", "Together these used 36 vCPU-minutes."]}}